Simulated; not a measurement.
{"formula": "Cs2Te", "space_group": "Pnma", "property": "Seebeck coefficient against doping and temperature", "of": {"carriers": "electrons"}, "method": {"name": "Boltzmann equation at a constant relaxation time, on r²SCAN's bands with spin–orbit coupling and without rVV10", "program": "The DFT code and BoltzTraP2 26.3.1", "known_error": "In our only tests with gaps over 1 eV in r²SCAN, on three oxides and TiCoSb, whose gaps reach 2.2 eV, it fell short of all 14 measured coefficients, typically by a third. Our checks add no k-points between the lines that a note describes, so a value can occasionally be off by several times what they show, above all where many bands cross near an edge, as in a supercell."}, "notes": ["Each mass is that of one parabolic band with as many electrons and the same conductivity or Seebeck coefficient.", "The values without an axis are for grains of all orientations side by side.", "While one sign of carrier conducts, the coefficient depends on how the relaxation time changes with energy, and not on its length. The second set of values has scattering in proportion to the density of states, which in doped crystals missed measurements by more, nearly always falling short, and sometimes had the wrong sign.", "Doping only moves the Fermi level in the static crystal's bands, which is crude at 10²¹ per cm³. Phonon drag and polarons are left out, and whether the crystal can be so doped or so heated isn't calculated.", "The remaining notes are on the crystal's structure and ground state.", "The gap in r²SCAN+rVV10 is typically 20 to 30% too narrow, by our tests.", "With spin–orbit coupling a gap in r²SCAN+rVV10 is usually too narrow, so it needn't be nearer the real one than the gap without."], "caution": "Some of these results are doubtful; see the notes after them.", "values": {"net_doping_per_cm3": [1e+18, 1e+19, 1e+20, 1e+21], "seebeck_coefficient_microvolt_per_K": {"300 K": [-345, -162, -46, null], "600 K": [-439, -247, -100, null], "900 K": [-508, -314, -153, -72]}, "seebeck_coefficient_with_scattering_by_density_of_states_microvolt_per_K": {"300 K": [-296, -120, -15, null], "600 K": [-381, -190, -32, null], "900 K": [-433, -238, -62, 31]}, "seebeck_coefficient_by_axis_microvolt_per_K": {"a": {"300 K": [-342, -159, -48, null], "600 K": [-439, -248, -112, null], "900 K": [-522, -329, -180, -108]}, "b": {"300 K": [-346, -163, -43, null], "600 K": [-437, -244, -87, null], "900 K": [-496, -301, -133, -47]}, "c": {"300 K": [-345, -162, -48, null], "600 K": [-440, -248, -103, null], "900 K": [-508, -314, -152, -45]}}, "conductivity_over_relaxation_time_1e18_per_ohm_m_s": {"300 K": [0.087, 0.85, 7.1, null], "600 K": [0.08, 0.79, 6.6, null], "900 K": [0.07, 0.69, 5.9, 31]}, "conductivity_over_relaxation_time_by_axis_1e18_per_ohm_m_s": {"a": {"300 K": [0.069, 0.67, 5.5, null], "600 K": [0.063, 0.62, 5.3, null], "900 K": [0.057, 0.56, 5.0, 39]}, "b": {"300 K": [0.095, 0.94, 7.9, null], "600 K": [0.088, 0.87, 7.1, null], "900 K": [0.075, 0.74, 5.9, 22]}, "c": {"300 K": [0.096, 0.94, 8.0, null], "600 K": [0.089, 0.87, 7.5, null], "900 K": [0.078, 0.77, 6.6, 31]}}, "fermi_level_above_the_conduction_band_bottom_eV": {"300 K": [-0.04, 0.04, 0.22, null], "600 K": [-0.13, 0.0, 0.2, null], "900 K": [-0.26, -0.07, 0.16, 0.49]}, "conductivity_mass_in_electron_masses": {"300 K": [0.32, 0.33, 0.4, null], "600 K": [0.35, 0.36, 0.43, null], "900 K": [0.4, 0.41, 0.48, 0.92]}, "seebeck_mass_in_electron_masses": {"300 K": [0.31, 0.32, 0.33, null], "600 K": [0.33, 0.33, 0.39, null], "900 K": [0.37, 0.38, 0.45, 0.83]}, "highest_power_factor_over_relaxation_time_1e10_W_per_m_K2_s": {"300 K": 3.3, "600 K": 10, "900 K": 18}, "doping_at_that_power_factor_per_cm3": {"300 K": 5e+20, "600 K": 5e+20, "900 K": 5e+20}, "seebeck_coefficient_at_that_power_factor_microvolt_per_K": {"300 K": -38, "600 K": -68, "900 K": -95}, "with_a_coefficient_of_at_least_100_microvolt_per_K": {"highest_power_factor_over_relaxation_time_1e10_W_per_m_K2_s": {"300 K": 2.3, "600 K": 6.6, "900 K": 18}, "doping_at_that_power_factor_per_cm3": {"300 K": 2e+19, "600 K": 1e+20, "900 K": 4e+20}, "seebeck_coefficient_at_that_power_factor_microvolt_per_K": {"300 K": -133, "600 K": -101, "900 K": -101}}, "gap_of_these_bands_eV": 2.3}, "structure": {"cell": {"a": 8.351, "b": 6.056, "c": 11.527}, "sites": [["Cs", "4c", 0.0289, 0.25, 0.2012], ["Cs", "4c", 0.1921, 0.25, 0.5755], ["Te", "4c", 0.233, 0.25, 0.8969]], "relaxed_in": "r²SCAN+rVV10", "starting_structure": "a calculated one from the Materials Project"}, "ground_state": {"method": "r²SCAN+rVV10", "program": "dft", "energy_above_hull_meV_per_atom": 0, "magnetic_order": "none"}, "notes_on_the_results": {"notes": ["The bands have a gap of 2.30 eV, against a gap of 2.43 eV without spin–orbit coupling.", "Within 0.3 eV of their bottom, the conduction bands have minima at Γ (one valley).", "The sums count the calculated bands' states within 1.2 eV of the band edges, with BoltzTraP2's limit on the Fermi function's argument (fd._FD_XMAX) set to 60. For the second set, our script finds the mean squared velocity at each energy in bins of 0.005 meV, on up to eight randomly shifted k-meshes.", "BoltzTraP2 interpolated the bands from 184 k-points that symmetry leaves distinct, and misses further points near the edges by about 2 meV. The crystal's lattice planes lie up to 11.5 Å apart, so each k-point near a band edge was put on a line of 12 across the zone, at right angles to those planes. As a check, the sums were repeated with lines of half as many, and with a Fourier series that is smoother from one line to the next, each time with other random shifts. That changes the given tables of Seebeck coefficients and conductivities by 2% or less, with a coefficient's size taken as at least 86 μV/K and at most 500.", "A null Seebeck coefficient at one doping is where the Fermi level would lie over 0.5 eV beyond the gap, which wasn't calculated.", "The highest power factor is sought among the dopings of 10¹⁷ to 10²¹ per cm³ that give the coefficient the carriers' own sign, and leave the Fermi level within 0.5 eV of the gap. At 300, 600 and 900 K its coefficient is under 100 μV/K in size, so the carriers' own conduction of heat would leave a poor thermoelectric."]}, "run_times": {"this_property": ["r²SCAN single point, 2 runs (12 atoms): 14 s (16 k-points) and 22 s (72 k-points) on 4 vCPUs (AMD EPYC).", "r²SCAN single point with band energies (12 atoms, 16 k-points, bands at 42 k-points): 13 s on 16 vCPUs (AMD EPYC).", "r²SCAN single point with band energies (12 atoms, 16 k-points, bands at 4 k-points): 13 s on 4 vCPUs (AMD EPYC).", "r²SCAN+SOC single point with band energies, 3 runs (12 atoms, 16 k-points): from 30 s (bands at 20 k-points) to 56 s (bands at 43 k-points) on 16 vCPUs (Intel Xeon), summing to 2.3 min.", "r²SCAN+SOC single point with band energies (12 atoms, 16 k-points, bands at 124 k-points): 1.9 min on 16 vCPUs (Intel Xeon).", "BoltzTraP2, band interpolation and Boltzmann transport, 3 runs (12 atoms, 18 bands): from 12 s (184 irreducible k-points) to 15 s (135 irreducible k-points) on 4 vCPUs (Intel Xeon), summing to 40 s.", "BoltzTraP2, band interpolation and search for valleys (12 atoms, 18 bands, 66 irreducible k-points): 2 s on 4 vCPUs (AMD EPYC).", "Together these used 76 vCPU-minutes."]}}